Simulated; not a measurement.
{"formula": "MgZrZn11", "space_group": "C2/m", "property": "plasma frequency and Fermi velocity", "method": {"name": "r²SCAN", "program": "The DFT code and BoltzTraP2 26.3.1", "known_error": "In our tests on 28 metals, its plasma frequencies missed the measured ones by 13% in the median and were mostly too high, most of all in the magnets Fe and FeSn, at 1.7 and 2.6 times the measured."}, "notes": ["BoltzTraP2 interpolated the bands from 2464 irreducible k-points. The sums over the Fermi surface are at 300 K, without spin–orbit coupling. The plasma frequency is Drude's, unscreened. All electrons are taken to have one mean free path λ, which isn't calculated. Correlations that make electrons heavier are left out."], "structure": {"cell": {"a": 5.282, "b": 12.028, "c": 6.7, "beta": 112.96}, "sites": [["Mg", "2a", 0, 0, 0], ["Zr", "2c", 0, 0, 0.5], ["Zn", "2b", 0, 0.5, 0], ["Zn", "4f", 0.25, 0.25, 0.5], ["Zn", "8j", 0.0988, 0.3935, 0.7082], ["Zn", "8j", 0.1872, 0.1793, 0.8466]], "relaxed_in": "r²SCAN", "starting_structure": "a calculated one from the Alexandria database"}, "values": {"plasma_frequency_eV": 4.85, "rms_fermi_velocity_1e5_m_per_s": 7.46, "resistivity_times_mean_free_path_1e-16_ohm_m2": 17.5, "lowest_plasma_frequency_eV": 4.46, "highest_plasma_frequency_eV": 5.34, "resistivity_times_mean_free_path_along_best_axis_1e-16_ohm_m2": 14.3, "resistivity_times_mean_free_path_along_worst_axis_1e-16_ohm_m2": 20.5}, "ground_state": {"method": "r²SCAN", "program": "dft", "energy_above_hull_meV_per_atom": 58, "magnetic_order": "none"}, "notes_on_the_results": {"notes": ["The plasma frequency is 5.34 eV at 2° from a, 4.72 at 2° from the normal to the ab plane and 4.46 along b, with a root mean square of 4.85. On their own k-mesh, these sums have 0.24 states per eV and atom at the Fermi level.", "The resistivity times λ is 14.3 × 10⁻¹⁶ Ω m² along a, 18.8 normal to the ab plane and 20.5 along b, with a harmonic mean of 17.5."]}, "run_times": {"this_property": ["r²SCAN single point with band energies, 7 runs (13 atoms, 240 k-points): from 14 s (bands at 124 k-points) to 61 s (bands at 2,464 k-points) on 16 vCPUs, summing to 3.6 min.", "BoltzTraP2, band interpolation and Boltzmann transport, 4 runs (13 atoms, 4 bands): from 7 s (124 irreducible k-points) to 36 s (2,464 irreducible k-points) on 4 vCPUs (AMD EPYC), summing to 60 s.", "Together these used 61 vCPU-minutes."]}}